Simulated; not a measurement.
{"formula": "Zn3P2S8", "space_group": "P-3m1", "property": "orbital make-up of the electronic states", "method": {"name": "r²SCAN, with Löwdin's projections of the states", "program": "our DFT code", "known_error": "In our tests on 61 crystals, our DFT code and VASP agreed within 0.05 eV on a centre and 1 point on a share nine times in ten, but another choice of orbitals often changes a share by 10 to 60% of itself, and typically moves a centre by 0.1 eV, or by 0.3 for an early metal's d and 0.7 for a metal's p."}, "notes": ["Our DFT code projects the states on free atoms' orbitals, made orthogonal by Löwdin's method, and our own script averages over energy, so counts and shares are approximate.", "A shell's centre is the mean energy of the middle 80% of its filled states, over all its element's atoms, and its marks are the means around their 10% and 90% points. Its count includes its share of the bonds, so a formally empty shell has one too.", "In our tests against measurement (in arXiv:1505.05245 and arXiv:2007.11150), r²SCAN put the d states of Zn and Cd 1.6 to 3.2 eV too high.", "Energies are from the valence-band top, and states are counted down to −17 eV. A shell may have gaps between its marks, so its centre is a mean and needn't be a level. Weight in a distant band can pull a mark far out, and the centre too.", "The shares of the highest filled and the lowest empty state are means over any states that are degenerate with them. Those within 0.3 eV can differ, since a flatter band nearby can outweigh that state.", "The remaining notes are on the crystal's structure and ground state.", "The gap in r²SCAN is typically 20 to 30% too narrow, by our tests."], "caution": "Some of these results are doubtful; see the notes after them.", "values": {"filled_shells": {"Zn 3d": {"electrons_per_atom": 10.0, "centre_eV": -6.28, "lower_mark_eV": -6.6, "upper_mark_eV": -5.6}, "P 3p": {"electrons_per_atom": 2.8, "centre_eV": null, "lower_mark_eV": null, "upper_mark_eV": -4.1}, "S 3p": {"electrons_per_atom": 4.7, "centre_eV": -2.7, "lower_mark_eV": -6.3, "upper_mark_eV": -0.5}}, "shares_within_0.3_eV_of_the_valence_band_top_percent": {"S 3p": 94, "Zn 3d": 4, "the rest": 1}, "shares_within_0.3_eV_of_the_conduction_band_bottom_percent": {"S 3p": 45, "P 3p": 7, "the rest": 47}, "shares_of_the_highest_filled_state_percent": {"S 3p": 94, "Zn 3d": 6}, "shares_of_the_lowest_empty_state_percent": {"S 3p": 52, "P 3p": 1, "the rest": 46}}, "structure": {"cell": {"a": 7.564, "c": 5.698}, "sites": [["Zn", "3e", 0.5, 0, 0], ["P", "2d", "1/3", "2/3", 0.3819], ["S", "2d", "1/3", "2/3", 0.7404], ["S", "6i", 0.1874, 0.8126, 0.2479]], "relaxed_in": "r²SCAN", "starting_structure": "a calculated one from the Open Quantum Materials Database"}, "ground_state": {"method": "r²SCAN", "program": "our DFT code", "energy_above_hull_meV_per_atom": 83, "magnetic_order": "none"}, "notes_on_the_results": {"notes": ["Part of P 3p lies far down, among the s bands, which pull its lower mark down to −13.2 eV, and can pull its centre too, which comes out at −8.06 eV, so neither is given as a value.", "The rest of the states lies in shells that aren't named, such as most elements' outer s, or in no orbital, as between the atoms. At the conduction-band bottom it is so large that the named shells are a poor description. Most metals' empty p shells aren't projected on, so their neighbours' counts and shares take in part of that weight.", "The remaining notes are on the crystal's structure and ground state.", "The crystal lies 83 meV per atom above another structure of this formula, a measured one (COD 1531661) in space group P-4n2."]}, "run_times": {"this_property": ["Our DFT code, r²SCAN single point with density of states (13 atoms, 80 k-points, 810-point k-mesh for the density of states): 19 s on 16 vCPUs (Intel Xeon)."]}}